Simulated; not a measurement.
{"formula": "Cu6As", "space_group": "R-3m", "property": "optical response and colour of a metal", "method": {"name": "r²SCAN", "program": "dft", "known_error": "In our tests on 21 metals, its reflectance near 633 nm missed the measured one by 4 percentage points in the median, but by 19 to 28 in copper, TiN and AuAl₂, and in an earlier test by 38 in VN."}, "notes": ["The spectrum is that of independent particles, without local fields or spin–orbit coupling. The free electrons' damping isn't calculated, but taken as 0.1 eV. The transitions between bands are smeared by 0.1 eV, and their lifetimes, which would smooth peaks and dips, are left out.", "A reflectance is a flat surface's at normal incidence, and the colour is that of its mirror reflection in daylight. They and ε are means over polarisations. The film is free-standing and has that mean ε, and the sunlight is AM1.5G. The sphere is far smaller than the wavelength, and a value for a range is a mean over photon energy.", "r²SCAN puts the filled d bands of Cu too high, so any transitions from them begin too low, in a true metal by some tenths of an eV.", "The lowest plasmon is taken as the first energy at which ε₁ rises through zero with an ε₂ under 2, or under 5 if that zero is sharp. The strongest peak of energy loss can lie far higher. Over 8 eV ε₁ often grazes zero, so the plasmon can be many eV wide, and another zero could have counted. Its energy hasn't been tested against measurement."], "values": {"unscreened_plasma_energy_of_free_electrons_eV": 6.37, "least_unscreened_plasma_energy_over_polarisations_eV": 6.28, "polarisation_of_plasmon_and_onset": "none, as they are those of the mean ε", "lowest_plasmon_eV": 14.73, "interband_onset_eV": null, "reflectance_percent": {"450 nm": 57, "550 nm": 59, "633 nm": 58, "650 nm": 58}, "permittivity_at_633_nm": {"ε1": -3.8, "ε2": 21}, "interband_ε2": {"0.5 eV": 23, "0.75 eV": 40, "1 eV": 31, "1.25 eV": 20, "1.5 eV": 20, "2 eV": 20, "3 eV": 12, "5 eV": 6.3}, "plasmonic_quality_−ε1/ε2_at_633_nm": 0.18, "colour_CIELAB": {"L*": 81, "a*": -2, "b*": 1, "C*": 2}, "sunlight_absorbed_by_an_opaque_piece_percent": 35, "daylight_through_a_10_nm_film_percent": 22, "width_of_hyperbolic_range_eV": 0.0, "absorption_of_a_small_sphere_in_water_um2_per_um3": {"400 to 700 nm": 17, "700 to 1350 nm": 5.5}, "mean_interband_ε2_from_800_to_2500_nm": 28}, "structure": {"cell": {"a": 4.092, "c": 17.765}, "sites": [["Cu", "6c", 0, 0, 0.1442], ["Cu", "6c", 0, 0, 0.2843], ["Cu", "6c", 0, 0, 0.4331], ["As", "3a", 0, 0, 0]], "relaxed_in": "r²SCAN", "starting_structure": "a calculated one from the Alexandria database"}, "ground_state": {"method": "r²SCAN", "program": "dft", "energy_above_hull_meV_per_atom": 65, "magnetic_order": "none"}, "notes_on_the_results": {"notes": ["The free electrons' plasma energy is 6.37 eV (6.4 across c and 6.3 along c). With the transitions between bands, the lowest plasmon lies at 14.73 eV, where the mean ε₁ rises through zero and ε₂, with the free electrons' part, is 1.1.", "Up to 8 eV, the mean ε₂ of the transitions between bands has a local peak of 41 at 0.8 eV. It is already over 1 at 0.3 eV, the lowest energy that is looked at, so no onset is given. A clear window, in which it stays under 1 just above the plasmon, is looked for only where the plasmon lies under 5 eV.", "The absorption of a small sphere of it in water has no strong, clear peak between 0.5 and 5 eV, but rises to 70 μm² per μm³ by 5 eV. The sphere's plasmon needs ε₁ near −3.5 and a small ε₂.", "From 4.92 eV to 5.12 eV, ε₁ is negative for one polarisation and positive for another. But to count as hyperbolic it has to be larger in size than ε₂ in both, and no such range is 0.05 eV wide. Within that stretch it comes nearest at 5.00 eV, where ε is −1.0 + 6.2i across c and 0.18 + 6.5i along c."]}, "run_times": {"this_property": ["r²SCAN single point with independent-particle optics (7 atoms, 864 k-points, 95 bands, k·p interpolation between the k-points): 71 s on 4 vCPUs (AMD EPYC)."]}}